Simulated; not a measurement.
{"formula": "Li4PtHfO6", "space_group": "C2", "property": "Bader charges", "method": {"name": "r²SCAN, with Bader's analysis of the density", "program": "our DFT code", "known_error": "In our tests on over 100 crystals, our DFT code's and VASP's mean charges of an element differed by 0.01 e in the median, and by about 0.3 e at most, in perchlorates, where our DFT code's match a calculation with all the electrons."}, "notes": ["A Bader charge is not an oxidation state: in a salt it's usually smaller, and in an alloy it also counts how the atoms share the space.", "Our own script averages the atoms' charges, and gives any maximum of the density on a bond between two like atoms of a non-metal or metalloid to those atoms.", "The values leave out spin–orbit coupling.", "The remaining notes are on the crystal's structure and ground state.", "In our tests on compounds of Rh, Ir, Pd, Pt or Au with oxygen or a halogen, the gap in r²SCAN was typically 30 to 50% narrower than HSE06's, which may itself be too wide."], "values": {"mean_charges_e": {"Li": 0.9, "Pt": 1.45, "Hf": 2.65, "O": -1.29}, "mean_basin_volumes_Å3": {"Li": 3.0, "Pt": 12.4, "Hf": 9.7, "O": 13.4}}, "structure": {"cell": {"a": 5.175, "b": 9.014, "c": 5.188, "beta": 108.6}, "sites": [["Li", "2a", 0, 0, 0], ["Li", "2a", 0, 0.3141, 0], ["Li", "2a", 0, 0.6883, 0], ["Li", "2b", 0, 0.1642, 0.5], ["Pt", "2b", 0, 0.8313, 0.5], ["Hf", "2b", 0, 0.4989, 0.5], ["O", "4c", 0.2332, 0.6678, 0.7407], ["O", "4c", 0.2473, 0.8358, 0.2624], ["O", "4c", 0.2414, 0.9902, 0.7367]], "relaxed_in": "r²SCAN", "starting_structure": "a calculated one from the Open Quantum Materials Database"}, "ground_state": {"method": "r²SCAN", "program": "our DFT code", "energy_above_hull_meV_per_atom": 21, "magnetic_order": "none"}, "run_times": {"this_property": ["Our DFT code, r²SCAN single point with Bader charges (12 atoms, 7×7×7 k-mesh): 43 s on 4 vCPUs (Intel Xeon)."]}}